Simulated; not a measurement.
{"formula": "Sr3CaRe2N6", "space_group": "P-3m1", "property": "electric field gradients and quadrupole couplings", "method": {"name": "r²SCAN", "program": "dft", "known_error": "In our tests on 74 crystals, 83 quadrupole couplings of various elements lay typically 10% from the measured ones, and within 25% four times in five, though small ones can be far off."}, "notes": ["The gradients are for atoms at rest. Vzz is the tensor's principal value of largest size. A coupling is the size of eQVzz/h, for the isotope's tabulated quadrupole moment Q (Stone, IAEA, INDC(NDS)-0833, 2021). A site's number counts its element's sites in the structure's order. The gradients are calculated with harder PAW data than usual, which can change the gradients at elements other than Re by about a tenth.", "Spin–orbit coupling is left out, which can move the gradients at and beside Re. In our tests it moved some heavy elements' by next to nothing, and Bi's in Bi₂Se₃ by over half.", "The remaining notes are on the crystal's structure and ground state.", "The gap in r²SCAN is typically 20 to 30% too narrow, by our tests."], "values": {"sites": {"Sr1": {"Vzz_1e21_V_per_m2": -7.91, "asymmetry": 0.0, "isotope": "87Sr", "quadrupole_coupling_size_MHz": 58.3, "highest_NQR_line_MHz": 9.72}, "Sr2": {"Vzz_1e21_V_per_m2": -0.099, "asymmetry": 0.0, "isotope": "87Sr", "quadrupole_coupling_size_MHz": 0.728, "highest_NQR_line_MHz": 0.121}, "Ca": {"Vzz_1e21_V_per_m2": -3.48, "asymmetry": 0.0, "isotope": "43Ca", "quadrupole_coupling_size_MHz": 3.44, "highest_NQR_line_MHz": 0.736}, "Re": {"Vzz_1e21_V_per_m2": 60.6, "asymmetry": 0.0, "Vzz_axis": "along c", "isotope": "187Re", "quadrupole_coupling_size_MHz": 2841, "highest_NQR_line_MHz": 852}, "N": {"Vzz_1e21_V_per_m2": 6.25, "asymmetry": 0.58, "isotope": "14N", "quadrupole_coupling_size_MHz": 3.09, "highest_NQR_line_MHz": 2.77}}}, "structure": {"cell": {"a": 6.176, "c": 6.874}, "sites": [["Sr", "1a", 0, 0, 0], ["Sr", "2d", "1/3", "2/3", 0.2826], ["Ca", "1b", 0, 0, 0.5], ["Re", "2d", "1/3", "2/3", 0.7695], ["N", "6i", 0.1693, 0.8307, 0.7287]], "relaxed_in": "r²SCAN", "starting_structure": "a calculated one from the Alexandria database"}, "ground_state": {"method": "r²SCAN", "program": "dft", "energy_above_hull_meV_per_atom": 0, "magnetic_order": "none"}, "notes_on_the_results": {"notes": ["By Löwdin's projections, Re's d orbitals hold 5.24 electrons, and dxy + dx²−y² − (dxz + dyz)/2 − dz² is −0.36, with z along the axis of Vzz. These counts move charge from anions to cations, so they compare only between sites with like neighbours, and to about 0.03 electron. A positive imbalance makes Vzz more positive, but uneven p orbitals, which aren't counted, often outweigh it."]}, "run_times": {"this_property": ["r²SCAN single point with electric field gradients (12 atoms, 180 k-points, 800 eV cutoff): 26 s on 4 vCPUs (Intel Xeon).", "r²SCAN single point (12 atoms, 180 k-points): 22 s on 4 vCPUs (Intel Xeon).", "Together these used 3.2 vCPU-minutes."]}}